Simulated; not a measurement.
{"subject": "Diffusion of Hf along the Σ9 (114)[1-10] symmetric tilt boundary of Mo (bcc)", "series": ["Solutes and the host's own atoms diffusing along the Σ9 (114)[1-10] symmetric tilt boundary of Mo (bcc), in which the moving element changes", "Diffusion of Hf along grain boundaries of Mo (bcc), in which the boundary changes", "Diffusion of Hf along the Σ9 (114)[1-10] symmetric tilt boundary of metals, in which the host changes"], "method": "Plane-wave PAW r²SCAN, at a cutoff of 450 eV, with no spin–orbit coupling, zero-point energy, tunnelling or entropy. The periodic cell has 144 sites and one defect, 8.9 Å from its images. Its size is fixed, as are the atoms at its second boundary, 13.6 Å away. The perfect crystal's cell has 128 sites, and meshes that are about as dense. A learned potential proposed the defect's forms and the hops between them, some of several atoms at once, within about 4.5 Å of the boundary. An optimiser of ours then relaxed on r²SCAN's forces the forms that might be lowest, and the forms and saddles of the lowest routes, aiming at 0.03 eV/Å, on 5 k-points and with a Gaussian smearing of 0.25 eV. Those runs had no spin. It passed by those of the host's hops that the potential, corrected by the case's DFT results, put about 0.3 eV or more under their route's top. Hops in which atoms pass from site to site in a ring round the cell were left out. Each relaxed hop was traced from end to end, in steps that move no atom by more than about 1 Å, so a short one may have no points but its ends and its top. No frequencies were calculated. Each energy is a single point on 24 k-points, with a search for lower electronic states, extrapolated from a smearing of 0.15 eV. There the program solves a few k-points and interpolates to the rest, and the search's trials take a coarser mesh. The other methods are such single points on r²SCAN's deciding structures, on 24 k-points, scaled to their own volume of Mo: PBEsol (300 eV, lengths × 0.9932) and RPBE (300 eV, lengths × 1.008). Lengths, charges and moments are r²SCAN's. A route is a chain of hops that carries Hf on without end, at least partly along the named direction, and its migration barrier is its highest point over that defect's lowest form. A guest and its vacancy or extra atom travel together, within about half the cell's width, so routes on which they part are left out. Each activation energy counts from the lowest state in its own cell, so where the boundary binds the mover it can have a higher one than the crystal and still carry more. An activation energy adds the cost of forming that defect from the lowest state of Hf in the same cell, with the host's atoms taken from or given to the perfect crystal.", "known_errors": "In random cases without a gap, a second search, twice as hard and on another potential, changed the easiest direction's value by 0.03 eV on average (2% of the mean value), and by over 0.1 eV in 4 of 32, and the other direction's by 0.02 eV on average (1% of the mean value), and by over 0.1 eV in 3 of 32. In tests, mostly of metals' grain boundaries, a new search in a cell of about twice the area changed the easiest direction's value by 0.15 eV on average (8% of the mean value), and by over 0.1 eV in 7 of 12, and the other direction's by 0.13 eV on average (6% of the mean value), and by over 0.1 eV in 3 of 11. One ordered boundary or interface at 0 K isn't a real one, which is more disordered and has many routes.", "lab_check": "This sort missed its lab check, of activation energies in metals. Differences between guests in one metal were off by 0.41 eV, or 148% of their measured size. Differences between metals' self-diffusion were off by 0.50 eV, or 54% of their measured size. Most guests' measurements are of the triple product, which includes segregation, and were compared with the route's top over the guest in the perfect crystal. The median of three of our higher-energy boundaries stood for a polycrystal. Each was taken in its easiest direction, though a real polycrystal needs the harder ones too.", "clean_boundary": {"method": "r²SCAN", "crystal": "bcc", "sigma": 9, "disorientation_deg": 38.94, "energy_J_m2": 2.092, "excess_volume_A": 0.28, "work_of_separation_J_m2": 4.62, "roomiest_hole_radius_A": 2.16, "roomiest_hole_radius_in_the_bulk_A": 1.76, "repeat_in_coincidence_cells": 1, "found_by": "A search of 4,079 trials on interatomic potentials, ranked by the learned PET-MAD, varied the grains' slide, the boundary's number of atoms and its repeat, at the crystal's composition. r²SCAN relaxed the lowest candidates, and this is the lowest of those that ended soundly, or the simplest that ties with it."}, "doubts": ["Some of these results are doubtful; see the notes after them."], "in_the_perfect_crystal": [{"defect": "Hf on a site", "searched": {"PET-MAD": {"starts": 5, "forms": 1}, "r²SCAN": {"forms": 1}}, "forms": [{"form": "A", "Hf": {"neighbours_A": {"Mo": [2.78, 2.78, 2.78, 2.78, 2.78, 2.78, 2.78, 2.78, 3.16, 3.16, 3.16, 3.16, 3.16, 3.16]}, "next_atom_beyond_those_A": 4.46, "Voronoi_volume_A3": 16.3, "from_the_nearest_Mo_site_A": 0.0, "Bader_charge_e": 1.18}, "over_the_lowest_form_eV": {"r²SCAN": 0.0}}], "lowest_form_over_the_lowest_state_of_Hf_here_eV": {"r²SCAN": 0.0, "PBEsol": 0.0, "RPBE": 0.0}}, {"defect": "Hf in place of Mo, with one Mo vacancy", "searched": {"PET-MAD": {"starts": 25, "forms": 6, "paths": 16}, "r²SCAN": {"forms": 4, "paths": 2, "further_tops_looked_at": 1}}, "forms": [{"form": "A", "Hf": {"neighbours_A": {"Mo": [2.75, 2.75, 2.75, 2.82, 2.82, 2.83, 2.93, 3.07, 3.08, 3.08, 3.24, 3.24, 3.24]}, "next_atom_beyond_those_A": 4.27, "Voronoi_volume_A3": 18.5, "from_the_nearest_Mo_site_A": 0.19, "Bader_charge_e": 1.23}, "emptiest_Mo_site_before_it_was_emptied": {"neighbours_A": {"Mo": [2.73, 2.73, 2.73, 2.73, 2.73, 2.73, 2.73, 2.73, 3.15, 3.15, 3.15, 3.15, 3.15, 3.15]}, "next_atom_beyond_those_A": 4.46, "Voronoi_volume_A3": 15.6}, "nearest_atom_to_that_site_now_A": 2.54, "Hf_to_that_A": 2.54, "over_the_lowest_form_eV": {"r²SCAN": 0.0}}, {"form": "B", "Hf": {"neighbours_A": {"Mo": [2.78, 2.78, 2.78, 2.78, 2.78, 2.78, 2.79, 2.79, 3.15, 3.15, 3.15, 3.15, 3.17, 3.17]}, "next_atom_beyond_those_A": 4.45, "Voronoi_volume_A3": 16.3, "from_the_nearest_Mo_site_A": 0.01, "Bader_charge_e": 1.19}, "emptiest_Mo_site_before_it_was_emptied": {"neighbours_A": {"Mo": [2.73, 2.73, 2.73, 2.73, 2.73, 2.73, 2.73, 2.73, 3.15, 3.15, 3.15, 3.15, 3.15, 3.15]}, "next_atom_beyond_those_A": 4.46, "Voronoi_volume_A3": 15.6}, "nearest_atom_to_that_site_now_A": 2.68, "Hf_to_that_A": 4.44, "over_the_lowest_form_eV": {"r²SCAN": 0.13}}], "lowest_form_over_the_lowest_state_of_Hf_here_eV": {"r²SCAN": 2.96, "PBEsol": 2.89, "RPBE": 2.65}, "main_hops": [{"hop": 1, "between_forms": ["A", "A"], "atoms_that_move_A": [["Hf", 2.34]], "Hf_at_the_top": {"neighbours_A": {"Mo": [2.74, 2.74, 2.74, 2.74, 2.74, 2.74]}, "next_atom_beyond_those_A": 3.39, "Voronoi_volume_A3": 20.3, "Bader_charge_e": 1.22}, "top_over_its_two_ends_eV": {"r²SCAN": [0.93, 0.93]}, "top_over_the_lowest_form_eV": {"r²SCAN": 0.93}}, {"hop": 2, "between_forms": ["A", "B"], "atoms_that_move_A": [["Mo", 2.66]], "Mo_at_the_top": {"neighbours_A": {"Mo": [2.64, 2.67, 2.67, 2.71, 2.72, 2.74]}, "next_atom_beyond_those_A": 3.14, "Voronoi_volume_A3": 19.3, "Bader_charge_e": 0.06}, "top_over_its_two_ends_eV": {"r²SCAN": [1.44, 1.31]}, "top_over_the_lowest_form_eV": {"r²SCAN": 1.44}}], "lowest_route_in_any_direction": {"hops_in_a_repeat": 7, "repeat_A": 2.74, "highest_hop": 2, "migration_barrier_eV": {"r²SCAN": 1.44, "PBEsol": 1.33, "RPBE": 1.28}}}, {"defect": "Hf as an interstitial, or on a site beside an interstitial Mo atom", "not_calculated": "The learned potential put this defect's forms, and any routes that it found, over 1 eV above another's."}], "at_the_boundary": [{"defect": "Hf on a site", "searched": {"PET-MAD": {"starts": 28, "forms": 12}, "r²SCAN": {"forms": 1}}, "forms": [{"form": "A", "Hf": {"height_A": 0.1, "neighbours_A": {"Mo": [2.8, 2.98, 3.05, 3.07, 3.07, 3.09, 3.09, 3.09, 3.1, 3.14, 3.17, 3.32, 3.32, 3.35, 3.35, 3.6, 3.62]}, "next_atom_beyond_those_A": 4.45, "Voronoi_volume_A3": 20.1, "from_the_nearest_Mo_site_A": 0.2, "Bader_charge_e": 1.45}, "over_the_lowest_form_eV": {"r²SCAN": 0.0}}], "lowest_form_over_the_lowest_state_of_Hf_here_eV": {"r²SCAN": 0.0, "PBEsol": 0.0, "RPBE": 0.0}}, {"defect": "Hf in place of Mo, with one Mo vacancy", "searched": {"PET-MAD": {"starts": 284, "forms": 273, "paths": 388}, "r²SCAN": {"forms": 22, "paths": 9, "further_tops_looked_at": 18}}, "forms": [{"form": "A", "Hf": {"height_A": 0.1, "neighbours_A": {"Mo": [3.01, 3.06, 3.07, 3.07, 3.11, 3.11, 3.12, 3.16, 3.16, 3.18, 3.18, 3.21, 3.23, 3.23, 3.64, 3.66]}, "next_atom_beyond_those_A": 4.25, "Voronoi_volume_A3": 21.3, "from_the_nearest_Mo_site_A": 0.27, "Bader_charge_e": 1.43}, "emptiest_Mo_site_before_it_was_emptied": {"height_A": 0.08, "neighbours_A": {"Mo": [2.55, 2.6, 2.64, 2.67, 2.67, 2.67, 2.67, 2.96, 2.97, 3.07, 3.07]}, "next_atom_beyond_those_A": 4.21, "Voronoi_volume_A3": 15.1}, "nearest_atom_to_that_site_now_A": 2.19, "Hf_to_that_A": 2.46, "over_the_lowest_form_eV": {"r²SCAN": 0.0}}, {"form": "B", "Hf": {"height_A": 0.05, "neighbours_A": {"Mo": [2.78, 2.94, 3.0, 3.05, 3.06, 3.06, 3.09, 3.1, 3.11, 3.19, 3.29, 3.3, 3.32, 3.36, 3.55, 3.63]}, "next_atom_beyond_those_A": 4.29, "Voronoi_volume_A3": 20.6, "from_the_nearest_Mo_site_A": 0.26, "Bader_charge_e": 1.39}, "emptiest_Mo_site_before_it_was_emptied": {"height_A": 2.09, "neighbours_A": {"Mo": [2.6, 2.64, 2.72, 2.73, 2.73, 2.8, 2.89, 2.89, 3.12, 3.12, 3.16, 3.17, 3.17]}, "next_atom_beyond_those_A": 4.03, "Voronoi_volume_A3": 16.2}, "nearest_atom_to_that_site_now_A": 2.35, "Hf_to_that_A": 3.1, "over_the_lowest_form_eV": {"r²SCAN": 1.14}}, {"form": "C", "Hf": {"height_A": 1.27, "neighbours_A": {"Mo": [2.64, 2.85, 2.89, 2.94, 2.99, 3.02, 3.04, 3.14, 3.2, 3.22, 3.34, 3.41]}, "next_atom_beyond_those_A": 3.51, "Voronoi_volume_A3": 19.6, "from_the_nearest_Mo_site_A": 0.92, "Bader_charge_e": 1.2}, "emptiest_Mo_site_before_it_was_emptied": {"height_A": 1.26, "neighbours_A": {"Mo": [2.64, 2.64, 2.67, 2.67, 2.67, 2.67, 2.73, 3.07, 3.14, 3.19, 3.19, 3.38, 3.38]}, "next_atom_beyond_those_A": 4.15, "Voronoi_volume_A3": 16.3}, "nearest_atom_to_that_site_now_A": 1.6, "Hf_to_that_A": 3.6, "host_atoms_well_off_their_sites": 2, "over_the_lowest_form_eV": {"r²SCAN": 1.52}}, {"form": "D", "Hf": {"height_A": 1.87, "neighbours_A": {"Mo": [2.66, 2.7, 2.86, 2.88, 2.94, 2.96, 3.01, 3.08, 3.12, 3.2, 3.27, 3.37]}, "next_atom_beyond_those_A": 3.81, "Voronoi_volume_A3": 20.3, "from_the_nearest_Mo_site_A": 0.26, "Bader_charge_e": 1.24}, "emptiest_Mo_site_before_it_was_emptied": {"height_A": 0.3, "neighbours_A": {"Mo": [2.64, 2.85, 2.89, 2.89, 3.02, 3.07, 3.07, 3.14, 3.21, 3.21, 3.29, 3.29, 3.3, 3.38, 3.38, 3.41]}, "next_atom_beyond_those_A": 3.83, "Voronoi_volume_A3": 19.3}, "nearest_atom_to_that_site_now_A": 2.38, "Hf_to_that_A": 2.65, "over_the_lowest_form_eV": {"r²SCAN": 2.17}}, {"form": "E", "Hf": {"height_A": 1.48, "neighbours_A": {"Mo": [2.4, 2.58, 2.71, 2.76, 2.88, 2.89, 2.9, 3.02, 3.04, 3.1]}, "next_atom_beyond_those_A": 3.17, "Voronoi_volume_A3": 16.8, "from_the_nearest_Mo_site_A": 1.21, "Bader_charge_e": 0.96}, "emptiest_Mo_site_before_it_was_emptied": {"height_A": 1.94, "neighbours_A": {"Mo": [2.55, 2.64, 2.66, 2.7, 2.7, 2.79, 3.1, 3.1, 3.13, 3.19, 3.19, 3.21, 3.21]}, "next_atom_beyond_those_A": 4.03, "Voronoi_volume_A3": 16.7}, "nearest_atom_to_that_site_now_A": 1.53, "Hf_to_that_A": 2.22, "host_atoms_well_off_their_sites": 2, "over_the_lowest_form_eV": {"r²SCAN": 2.72}}], "lowest_form_over_the_lowest_state_of_Hf_here_eV": {"r²SCAN": 1.36, "PBEsol": 1.34, "RPBE": 1.28}, "main_hops": [{"hop": 1, "between_forms": ["B", "D"], "atoms_that_move_A": [["Hf", 2.86]], "Hf_at_the_top": {"height_A": 1.07, "neighbours_A": {"Mo": [2.59, 2.7, 2.89, 2.93, 3.02, 3.17, 3.17, 3.26]}, "next_atom_beyond_those_A": 3.36, "Voronoi_volume_A3": 23.1, "Bader_charge_e": 1.28}, "top_over_its_two_ends_eV": {"r²SCAN": [1.63, 0.6]}, "top_over_the_lowest_form_eV": {"r²SCAN": 2.77}}, {"hop": 2, "between_forms": ["one that isn't listed", "one that isn't listed"], "atoms_that_move_A": [["Mo", 2.7], ["Hf", 1.74]], "Hf_at_the_top": {"height_A": 1.0, "neighbours_A": {"Mo": [2.62, 2.66, 2.72, 2.82, 2.93, 2.94, 2.96, 2.99, 3.09, 3.15]}, "next_atom_beyond_those_A": 3.39, "Voronoi_volume_A3": 18.2, "Bader_charge_e": 1.12}, "top_over_the_lowest_form_eV": {"r²SCAN": 3.38}}, {"hop": 3, "between_forms": ["E", "C"], "atoms_that_move_A": [["Hf", 2.56], ["Mo", 2.31]], "Hf_at_the_top": {"height_A": 1.61, "neighbours_A": {"Mo": [2.44, 2.51, 2.72, 2.84, 2.84, 3.08]}, "next_atom_beyond_those_A": 3.28, "Voronoi_volume_A3": 19.1, "Bader_charge_e": 0.99}, "top_over_its_two_ends_eV": {"r²SCAN": [0.7, 1.9]}, "top_over_the_lowest_form_eV": {"r²SCAN": 3.42}}], "lowest_route_along_[1-10]": {"hops_in_a_repeat": 14, "repeat_A": {"[1-10]": 4.46, "[22-1]": 0.0}, "highest_hop": 1, "migration_barrier_eV": {"r²SCAN": 2.77, "PBEsol": 2.79, "RPBE": 2.53}}, "lowest_route_along_[22-1]": {"hops_in_a_repeat": 14, "repeat_A": {"[1-10]": 2.23, "[22-1]": 4.73}, "highest_hop": 3, "migration_barrier_eV": {"r²SCAN": 3.42, "PBEsol": 3.32, "RPBE": 3.24}}}, {"defect": "Hf as an interstitial, or on a site beside an interstitial Mo atom", "searched": {"PET-MAD": {"starts": 194, "forms": 123, "paths": 1182}, "r²SCAN": {"forms": 12, "paths": 6, "further_tops_looked_at": 1}}, "forms": [{"form": "A", "Hf": {"height_A": 0.09, "neighbours_A": {"Mo": [2.85, 3.07, 3.12, 3.13, 3.13, 3.13, 3.13, 3.14, 3.14, 3.2, 3.24, 3.24, 3.25, 3.36, 3.36, 3.37, 3.37, 3.72, 3.73]}, "next_atom_beyond_those_A": 4.72, "Voronoi_volume_A3": 20.5, "from_the_nearest_Mo_site_A": 0.22, "Bader_charge_e": 1.52}, "Mo_atom_farthest_off_a_site": {"height_A": 0.06, "neighbours_A": {"Mo": [2.42, 2.54, 2.56, 2.56, 2.73, 2.77, 2.78]}, "next_atom_beyond_those_A": 3.24, "Voronoi_volume_A3": 16.0, "from_the_nearest_Mo_site_A": 1.24}, "Hf_to_that_A": 3.24, "host_atoms_well_off_their_sites": 2, "over_the_lowest_form_eV": {"r²SCAN": 0.0}}, {"form": "B", "Hf": {"height_A": 0.11, "neighbours_A": {"Mo": [2.85, 3.08, 3.1, 3.13, 3.13, 3.13, 3.14, 3.14, 3.14, 3.22, 3.22, 3.25, 3.25, 3.35, 3.35, 3.38, 3.38, 3.71, 3.74]}, "next_atom_beyond_those_A": 4.74, "Voronoi_volume_A3": 20.5, "from_the_nearest_Mo_site_A": 0.2, "Bader_charge_e": 1.52}, "Mo_atom_farthest_off_a_site": {"height_A": 0.13, "neighbours_A": {"Mo": [2.42, 2.52, 2.56, 2.58, 2.75, 2.75, 2.78]}, "next_atom_beyond_those_A": 3.25, "Voronoi_volume_A3": 16.0, "from_the_nearest_Mo_site_A": 1.23}, "Hf_to_that_A": 3.25, "host_atoms_well_off_their_sites": 2, "over_the_lowest_form_eV": {"r²SCAN": 0.02}}, {"form": "C", "Hf": {"height_A": 0.1, "neighbours_A": {"Mo": [2.84, 3.08, 3.11, 3.12, 3.13, 3.13, 3.13, 3.13, 3.14, 3.21, 3.23, 3.25, 3.26, 3.34, 3.36, 3.37, 3.38, 3.71, 3.73]}, "next_atom_beyond_those_A": 4.73, "Voronoi_volume_A3": 20.4, "from_the_nearest_Mo_site_A": 0.21, "Bader_charge_e": 1.51}, "Mo_atom_farthest_off_a_site": {"height_A": 0.02, "neighbours_A": {"Mo": [2.41, 2.52, 2.55, 2.59, 2.73, 2.78, 2.78]}, "next_atom_beyond_those_A": 3.24, "Voronoi_volume_A3": 16.0, "from_the_nearest_Mo_site_A": 1.23}, "Hf_to_that_A": 3.26, "host_atoms_well_off_their_sites": 2, "over_the_lowest_form_eV": {"r²SCAN": 0.04}}, {"form": "D", "Hf": {"height_A": 0.87, "neighbours_A": {"Mo": [2.42, 2.62, 2.62, 2.83, 2.83, 2.98, 2.99, 2.99, 2.99, 2.99, 3.17]}, "next_atom_beyond_those_A": 3.48, "Voronoi_volume_A3": 16.5, "from_the_nearest_Mo_site_A": 1.34, "Bader_charge_e": 0.91}, "Mo_atom_farthest_off_a_site": {"height_A": 1.35, "neighbours_A": {"Mo": [2.43, 2.48, 2.63, 2.64, 2.7, 2.7], "Hf": [2.62]}, "next_atom_beyond_those_A": 2.99, "Voronoi_volume_A3": 15.2, "from_the_nearest_Mo_site_A": 1.38}, "Hf_to_that_A": 2.62, "host_atoms_well_off_their_sites": 2, "over_the_lowest_form_eV": {"r²SCAN": 2.48}}, {"form": "E", "Hf": {"height_A": 1.53, "neighbours_A": {"Mo": [2.49, 2.59, 2.75, 2.75, 2.75, 2.76, 2.76, 2.98, 2.99, 3.04]}, "next_atom_beyond_those_A": 3.38, "Voronoi_volume_A3": 16.2, "from_the_nearest_Mo_site_A": 0.91, "Bader_charge_e": 0.88}, "Mo_atom_farthest_off_a_site": {"height_A": 0.47, "neighbours_A": {"Mo": [2.36, 2.44, 2.64, 2.64, 2.71, 2.79, 3.03, 3.03], "Hf": [2.59]}, "next_atom_beyond_those_A": 3.37, "Voronoi_volume_A3": 15.1, "from_the_nearest_Mo_site_A": 1.77}, "Hf_to_that_A": 2.59, "host_atoms_well_off_their_sites": 2, "over_the_lowest_form_eV": {"r²SCAN": 2.64}}, {"form": "F", "Hf": {"height_A": 1.15, "neighbours_A": {"Mo": [2.33, 2.61, 2.65, 2.65, 2.72, 2.77, 2.93]}, "next_atom_beyond_those_A": 3.11, "Voronoi_volume_A3": 16.2, "from_the_nearest_Mo_site_A": 0.86, "Bader_charge_e": 0.89}, "Mo_atom_farthest_off_a_site": {"height_A": 1.17, "neighbours_A": {"Hf": [2.33], "Mo": [2.4, 2.54, 2.55, 2.68, 2.68, 2.83]}, "next_atom_beyond_those_A": 3.06, "Voronoi_volume_A3": 14.9, "from_the_nearest_Mo_site_A": 1.47}, "Hf_to_that_A": 2.33, "host_atoms_well_off_their_sites": 1, "over_the_lowest_form_eV": {"r²SCAN": 3.0}}], "lowest_form_over_the_lowest_state_of_Hf_here_eV": {"r²SCAN": 1.27, "PBEsol": 1.18, "RPBE": 1.09}, "main_hops": [{"hop": 1, "between_forms": ["D", "B"], "atoms_that_move_A": [["Mo", 3.09], ["Hf", 2.52], ["Mo", 1.48], ["Mo", 1.32]], "Hf_at_the_top": {"height_A": 0.38, "neighbours_A": {"Mo": [2.47, 2.52, 2.57, 2.69, 2.73, 2.77, 2.84, 2.95]}, "next_atom_beyond_those_A": 3.21, "Voronoi_volume_A3": 16.2, "Bader_charge_e": 0.75}, "top_over_its_two_ends_eV": {"r²SCAN": [0.76, 3.22]}, "top_over_the_lowest_form_eV": {"r²SCAN": 3.25}}, {"hop": 2, "between_forms": ["E", "F"], "atoms_that_move_A": [["Hf", 1.59], ["Mo", 1.59]], "Hf_at_the_top": {"height_A": 1.25, "neighbours_A": {"Mo": [2.39, 2.61, 2.63, 2.65, 2.73, 2.84, 2.92, 2.95]}, "next_atom_beyond_those_A": 3.24, "Voronoi_volume_A3": 16.5, "Bader_charge_e": 0.89}, "top_over_its_two_ends_eV": {"r²SCAN": [0.76, 0.4]}, "top_over_the_lowest_form_eV": {"r²SCAN": 3.4}}], "lowest_route_along_[1-10]": {"hops_in_a_repeat": 6, "repeat_A": {"[1-10]": 4.46, "[22-1]": 0.0}, "highest_hop": 1, "migration_barrier_eV": {"r²SCAN": 3.25, "PBEsol": 3.15, "RPBE": 3.19}}, "lowest_route_along_[22-1]": {"hops_in_a_repeat": 8, "repeat_A": {"[1-10]": 2.23, "[22-1]": 4.73}, "highest_hop": 2, "migration_barrier_eV": {"r²SCAN": 3.4, "PBEsol": 3.36, "RPBE": 3.39}}}], "result": {"in the perfect crystal": {"carried_in_r²SCAN_by": "Hf in place of Mo, with one Mo vacancy", "activation_energy_eV": {"r²SCAN": 4.39, "PBEsol": 4.22, "RPBE": 3.93}}, "along [1-10]": {"carried_in_r²SCAN_by": "Hf in place of Mo, with one Mo vacancy", "activation_energy_eV": {"r²SCAN": 4.13, "PBEsol": 4.13, "RPBE": 3.81}}, "along [22-1]": {"carried_in_r²SCAN_by": "Hf as an interstitial, or on a site beside an interstitial Mo atom", "activation_energy_eV": {"r²SCAN": 4.67, "PBEsol": 4.53, "RPBE": 4.49}}, "segregation_energy_eV_negative_if_bound": {"r²SCAN": -1.27, "PBEsol": -1.22, "RPBE": -1.23}, "easiest_top_over_the_lowest_state_in_the_perfect_crystal_eV": {"r²SCAN": 2.86, "PBEsol": 2.91, "RPBE": 2.58}, "easiest_direction_less_the_perfect_crystal_eV": {"r²SCAN": -0.27, "PBEsol": -0.09, "RPBE": -0.12}, "agreement": "The methods agree on the sign. In r²SCAN, PBEsol and RPBE the activation energy is lower along the boundary. They span 0.18 eV, or 67% of the largest.", "with_the_segregation_energy_counted": {"about": "That difference plus the segregation energy is the change in the activation energy of the flux of Hf, while it's dilute and in equilibrium with the perfect crystal. A strongly bound one soon fills its sites, and then gains less.", "easiest_direction_less_the_perfect_crystal_eV": {"r²SCAN": -1.53, "PBEsol": -1.31, "RPBE": -1.35}, "agreement": "The methods agree on the sign. In r²SCAN, PBEsol and RPBE that flux has a lower activation energy along the boundary. They span 0.22 eV, or 14% of the largest."}, "log10_rates": {"about": "The common logarithm of (kT/h) exp(−E/kT), per second, with that activation energy as E. The prefactor is assumed, and entropies and correlation are left out, so it may be off by a few powers of ten.", "at_100_C": {"easiest direction": {"r²SCAN": -42.9, "PBEsol": -42.9, "RPBE": -38.6, "spread": 4.3}, "perfect crystal": {"r²SCAN": -46.4, "PBEsol": -44.1, "RPBE": -40.2, "spread": 6.2}}, "at_400_C": {"easiest direction": {"r²SCAN": -17.8, "PBEsol": -17.8, "RPBE": -15.4, "spread": 2.4}, "perfect crystal": {"r²SCAN": -19.7, "PBEsol": -18.4, "RPBE": -16.3, "spread": 3.4}}}}, "structures": {"of": "Hf in place of Mo, with one Mo vacancy, at the boundary, relaxed in r²SCAN", "cell_A": [[8.9117, 0.0, 0.0], [0.0, 9.4523, 0.0], [0.0, 0.0, 27.2938]], "boundary_at_z_A": 13.65, "symbols": "Mo Mo Mo Mo Mo Mo Mo Mo Mo Mo Mo Mo Mo Mo Mo Mo Mo Mo Mo Mo Mo Mo Mo Mo Mo Mo Mo Mo Mo Mo Mo Mo Mo Mo Mo Mo Mo Mo Mo Mo Mo Mo Mo Mo Mo Mo Mo Mo Mo Mo Mo Mo Mo Mo Mo Mo Mo Mo Mo Mo Mo Mo Mo Mo Mo Mo Mo Mo Mo Mo Mo Mo Mo Mo Mo Mo Mo Mo Mo Mo Mo Mo Mo Mo Mo Mo Mo Mo Mo Mo Mo Mo Mo Mo Mo Mo Mo Mo Mo Mo Mo Mo Mo Mo Mo Mo Mo Mo Mo Mo Mo Mo Mo Mo Mo Mo Mo Mo Mo Mo Mo Mo Mo Mo Mo Mo Mo Mo Mo Mo Mo Mo Mo Mo Mo Mo Mo Mo Mo Mo Mo Mo Hf", "lowest_form_A": [[1.11, 3.7, 0.08], [1.11, 1.07, 0.3], [-1.11, 3.19, 1.47], [3.34, 0.53, 25.36], [-1.11, 3.08, 26.03], [5.57, 3.7, 0.08], [5.57, 1.07, 0.3], [3.34, 3.19, 1.47], [7.8, 0.53, 25.36], [3.34, 3.08, 26.03], [3.34, 8.43, 0.08], [3.34, 5.8, 0.3], [1.11, 7.92, 1.47], [5.57, 5.26, 25.36], [1.11, 7.8, 26.03], [7.8, 8.43, 0.08], [7.8, 5.8, 0.3], [5.57, 7.92, 1.47], [10.03, 5.26, 25.36], [5.57, 7.8, 26.03], [3.34, 0.63, 2.1], [1.12, 2.67, 2.88], [1.11, 0.06, 3.57], [3.34, 2.13, 4.37], [1.11, 4.26, 5.07], [1.11, 1.63, 5.85], [-1.11, 3.74, 6.55], [3.34, 1.1, 7.35], [1.11, 3.22, 8.06], [1.11, 0.58, 8.86], [-1.12, 2.7, 9.53], [3.33, 0.04, 10.35], [1.11, 2.15, 11.05], [-1.14, 4.21, 11.73], [3.34, 1.64, 12.42], [3.3, 1.51, 15.06], [-1.14, 4.1, 15.74], [1.11, 2.04, 16.45], [1.11, 4.66, 17.19], [-1.12, 2.6, 17.96], [1.11, 0.47, 18.64], [1.11, 3.1, 19.43], [3.34, 0.99, 20.15], [-1.11, 3.63, 20.95], [1.11, 1.52, 21.65], [1.12, 4.14, 22.42], [3.34, 2.02, 23.14], [-1.11, 4.68, 23.93], [1.12, 2.56, 24.64], [7.8, 0.63, 2.1], [5.57, 2.67, 2.88], [5.57, 0.06, 3.57], [7.8, 2.14, 4.37], [5.57, 4.26, 5.07], [5.57, 1.63, 5.84], [3.34, 3.74, 6.55], [7.8, 1.1, 7.35], [5.57, 3.22, 8.05], [5.57, 0.59, 8.82], [3.34, 2.7, 9.53], [7.81, 0.04, 10.35], [5.57, 2.16, 11.0], [3.36, 4.21, 11.73], [7.8, 1.64, 12.41], [5.57, 1.04, 13.74], [5.57, 3.68, 13.88], [7.84, 1.5, 15.05], [3.36, 4.1, 15.74], [5.57, 2.05, 16.48], [5.57, 4.67, 17.17], [3.34, 2.6, 17.97], [5.57, 0.48, 18.67], [5.57, 3.1, 19.44], [7.8, 0.99, 20.15], [3.34, 3.63, 20.95], [5.57, 1.52, 21.66], [5.57, 4.14, 22.42], [7.8, 2.02, 23.14], [3.34, 4.68, 23.93], [5.57, 2.56, 24.64], [5.57, 5.35, 2.1], [3.34, 7.39, 2.87], [3.34, 4.79, 3.57], [5.57, 6.86, 4.37], [3.34, 8.99, 5.07], [3.34, 6.36, 5.84], [1.11, 8.47, 6.56], [5.57, 5.83, 7.35], [3.34, 7.95, 8.07], [3.33, 5.32, 8.81], [1.11, 7.45, 9.55], [5.57, 4.79, 10.32], [3.32, 6.93, 11.03], [1.11, 9.02, 12.1], [5.57, 6.4, 12.4], [3.33, 5.74, 13.74], [3.25, 8.45, 13.85], [5.57, 6.3, 15.09], [1.11, 8.89, 15.5], [3.33, 6.81, 16.48], [3.34, 9.39, 17.16], [1.11, 7.34, 17.98], [3.34, 5.2, 18.69], [3.34, 7.84, 19.43], [5.57, 5.72, 20.15], [1.12, 8.36, 20.95], [3.34, 6.25, 21.66], [3.34, 8.87, 22.41], [5.57, 6.75, 23.14], [1.11, 9.41, 23.93], [3.34, 7.28, 24.64], [10.02, 5.35, 2.1], [7.8, 7.39, 2.87], [7.8, 4.79, 3.57], [10.03, 6.86, 4.37], [7.8, 8.99, 5.07], [7.8, 6.36, 5.84], [5.57, 8.47, 6.56], [10.02, 5.83, 7.35], [7.8, 7.95, 8.07], [7.8, 5.32, 8.81], [5.57, 7.43, 9.52], [10.02, 4.77, 10.31], [7.82, 6.92, 11.03], [5.57, 8.93, 11.74], [10.02, 6.4, 12.41], [7.81, 5.74, 13.74], [7.88, 8.45, 13.85], [10.02, 6.29, 15.11], [5.57, 8.83, 15.73], [7.81, 6.81, 16.48], [7.8, 9.39, 17.16], [5.57, 7.32, 17.98], [7.8, 5.2, 18.69], [7.8, 7.84, 19.43], [10.02, 5.72, 20.16], [5.57, 8.36, 20.95], [7.8, 6.25, 21.66], [7.8, 8.87, 22.42], [10.03, 6.75, 23.14], [5.57, 9.41, 23.93], [7.8, 7.28, 24.64], [1.11, 3.49, 13.74]], "top_of_the_easiest_route_A": [[1.11, 3.7, 0.08], [1.11, 1.07, 0.3], [-1.11, 3.19, 1.47], [3.34, 0.53, 25.36], [-1.11, 3.08, 26.03], [5.57, 3.7, 0.08], [5.57, 1.07, 0.3], [3.34, 3.19, 1.47], [7.8, 0.53, 25.36], [3.34, 3.08, 26.03], [3.34, 8.43, 0.08], [3.34, 5.8, 0.3], [1.11, 7.92, 1.47], [5.57, 5.26, 25.36], [1.11, 7.8, 26.03], [7.8, 8.43, 0.08], [7.8, 5.8, 0.3], [5.57, 7.92, 1.47], [10.03, 5.26, 25.36], [5.57, 7.8, 26.03], [3.34, 0.63, 2.08], [1.11, 2.66, 2.87], [1.11, 0.06, 3.56], [3.33, 2.13, 4.35], [1.1, 4.25, 5.05], [1.1, 1.62, 5.82], [-1.13, 3.74, 6.53], [3.32, 1.09, 7.31], [1.1, 3.2, 8.02], [1.09, 0.58, 8.81], [-1.14, 2.69, 9.5], [3.31, 0.03, 10.28], [1.08, 2.18, 11.02], [-1.18, 4.24, 11.73], [3.34, 1.61, 12.38], [1.16, 1.08, 13.78], [3.36, 1.56, 15.13], [1.13, 2.04, 16.58], [1.15, 4.68, 17.26], [-1.09, 2.61, 17.95], [1.14, 0.47, 18.72], [1.13, 3.1, 19.48], [3.36, 0.99, 20.18], [-1.1, 3.63, 20.96], [1.13, 1.52, 21.68], [1.12, 4.14, 22.44], [3.35, 2.02, 23.15], [-1.11, 4.68, 23.93], [1.12, 2.56, 24.65], [7.79, 0.63, 2.09], [5.56, 2.66, 2.86], [5.56, 0.06, 3.56], [7.79, 2.13, 4.35], [5.56, 4.25, 5.05], [5.56, 1.62, 5.82], [3.32, 3.73, 6.52], [7.78, 1.1, 7.31], [5.55, 3.2, 8.03], [5.54, 0.57, 8.79], [3.32, 2.69, 9.5], [7.78, 0.04, 10.27], [5.56, 2.15, 10.99], [3.33, 4.18, 11.7], [7.78, 1.67, 12.41], [5.54, 1.01, 13.77], [5.55, 3.65, 13.55], [7.75, 1.29, 15.17], [3.33, 4.11, 15.8], [5.62, 2.1, 16.51], [5.6, 4.67, 17.18], [3.38, 2.6, 18.01], [5.59, 0.48, 18.72], [5.59, 3.11, 19.46], [7.81, 1.0, 20.17], [3.36, 3.64, 20.97], [5.58, 1.52, 21.68], [5.58, 4.14, 22.43], [7.8, 2.02, 23.14], [3.35, 4.68, 23.94], [5.58, 2.56, 24.65], [5.57, 5.35, 2.09], [3.34, 7.39, 2.86], [3.34, 4.79, 3.56], [5.56, 6.86, 4.35], [3.33, 8.98, 5.05], [3.33, 6.35, 5.81], [1.1, 8.46, 6.53], [5.55, 5.82, 7.32], [3.32, 7.93, 8.02], [3.32, 5.3, 8.77], [1.09, 7.41, 9.5], [5.54, 4.76, 10.3], [3.3, 6.87, 10.98], [1.1, 8.91, 11.78], [5.5, 6.36, 12.39], [3.3, 5.74, 13.74], [3.31, 8.36, 13.64], [5.51, 6.29, 15.16], [1.15, 8.85, 15.75], [3.35, 6.8, 16.52], [3.37, 9.39, 17.22], [1.13, 7.32, 18.02], [3.36, 5.2, 18.71], [3.36, 7.82, 19.47], [5.59, 5.71, 20.18], [1.12, 8.36, 20.99], [3.35, 6.24, 21.68], [3.35, 8.87, 22.44], [5.58, 6.75, 23.15], [1.12, 9.41, 23.94], [3.35, 7.28, 24.65], [10.02, 5.35, 2.09], [7.79, 7.39, 2.86], [7.79, 4.79, 3.56], [10.02, 6.86, 4.35], [7.79, 8.98, 5.05], [7.78, 6.35, 5.81], [5.55, 8.46, 6.53], [10.01, 5.82, 7.31], [7.78, 7.94, 8.02], [7.78, 5.3, 8.77], [5.54, 7.42, 9.49], [9.99, 4.76, 10.27], [7.77, 6.9, 10.95], [5.54, 8.92, 11.72], [9.99, 6.31, 12.38], [7.71, 5.98, 13.75], [7.8, 8.46, 13.33], [10.05, 6.34, 15.14], [5.54, 8.81, 15.79], [7.81, 6.76, 16.5], [7.8, 9.35, 17.26], [5.58, 7.31, 18.02], [7.82, 5.19, 18.68], [7.82, 7.83, 19.47], [10.04, 5.72, 20.2], [5.58, 8.36, 20.98], [7.81, 6.24, 21.67], [7.81, 8.87, 22.43], [10.04, 6.75, 23.16], [5.58, 9.41, 23.94], [7.8, 7.28, 24.64], [-0.21, 3.78, 14.71]]}, "notes_on_the_results": {"doubts": ["For Hf as an interstitial, or on a site beside an interstitial Mo atom, at the boundary: its highest hop along [1-10] moves 4 atoms at once, by 8.4 Å in all, in a cell only 8.9 Å wide, so its barrier may depend on that width."]}, "run_times": ["search for forms and paths on the learned potential PET-MAD, 25 runs (127 to 145 atoms): 2 to 3,413 s each on 8 vCPUs (AMD EPYC, Intel Xeon).", "search for forms and paths on the learned potential PET-MAD, 2 runs (143 to 145 atoms): 1,605 to 5,896 s each on 16 vCPUs (AMD EPYC, Intel Xeon).", "force constants on the learned potential PET-MAD, from which DFT's optimiser starts, 18 runs (143 to 145 atoms): 27 to 272 s each on 8 vCPUs (AMD EPYC, Intel Xeon).", "r²SCAN relaxations of forms, paths and saddles in the DFT code, 21 runs (143 to 145 atoms): 14 to 249 s each on one H100.", "r²SCAN single point, with a search for lower electronic states, in the DFT code, 22 runs (127 to 145 atoms): 35 to 68 s each on one H100.", "PBEsol stresses of the perfect crystal, for its lattice, in the DFT code (1 atoms): 5 s on 16 vCPUs (AMD EPYC).", "PBEsol single point, with a search for lower electronic states, in the DFT code, 12 runs (127 to 145 atoms): 21 to 33 s each on one H100.", "RPBE stresses of the perfect crystal, for its lattice, in the DFT code (1 atoms): 4 s on 16 vCPUs (AMD EPYC).", "RPBE single point, with a search for lower electronic states, in the DFT code, 12 runs (127 to 145 atoms): 16 to 28 s each on one H100.", "r²SCAN single point, with a search for lower electronic states, in the DFT code (144 atoms): 53 s on one H200.", "PBEsol single point, with a search for lower electronic states, in the DFT code (144 atoms): 33 s on one H200.", "RPBE single point, with a search for lower electronic states, in the DFT code (144 atoms): 27 s on one H200.", "r²SCAN relaxations of forms, paths and saddles in the DFT code, 6 runs (127 to 128 atoms): 589 to 1,568 s each on 8 vCPUs (AMD EPYC 9755).", "r²SCAN single point, with a search for lower electronic states, in the DFT code (128 atoms): 265 s on 16 vCPUs (AMD EPYC).", "PBEsol single point, with a search for lower electronic states, in the DFT code (128 atoms): 143 s on 16 vCPUs (AMD EPYC).", "RPBE single point, with a search for lower electronic states, in the DFT code (128 atoms): 108 s on 16 vCPUs (AMD EPYC)."]}